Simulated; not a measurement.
{"series": "Ions by the loss of I from GeI2X, in the gas", "what_changes": "the ligand X", "about": "These values are gathered from the members' own records, and the series may have further members that aren't given here. A pair of members is compared in the methods that have both. The methods disagree on it if two put it in opposite orders, each by more than any stated margin, and it's otherwise too close to tell if one is within that margin. Signs are counted likewise. A percentage is null where the mean size is within the margin. Agreement between methods doesn't show that they're right.", "quantities": [{"quantity": "the threshold at 0 K of dissociative attachment, with the electron on what is lost, in eV", "methods_and_checks": ["A threshold is the least energy that an electron has to bring for the parts at rest, with no barrier or resonance calculated, and a negative one means that the step gives out energy. Single points in PySCF, in a triple-zeta basis with diffuse functions (quadruple zeta for CCSD(T)), on ωB97X-D3(BJ) structures, with a shared spin–orbit shift and, unless the value is vertical, zero-point energy. A member may never have been made. Each ion has the lowest form that any start reached. Other isomers weren't searched for, and may lie lower. Thresholds of attachment aren't checked against measurements."], "members": [{"member": "e⁻ + GeHI2 → GeHI + I⁻ (X = H)", "ωB97M-V": -1.62, "PBE0-D3(BJ)": -1.38, "r²SCAN-D4": -1.36, "B2GP-PLYP-D3(BJ)": -1.43, "CCSD(T)": -1.59}, {"member": "e⁻ + GeMeI2 → GeMeI + I⁻ (X = Me)", "ωB97M-V": -1.58, "PBE0-D3(BJ)": -1.33, "r²SCAN-D4": -1.32, "B2GP-PLYP-D3(BJ)": -1.38, "CCSD(T)": -1.54}, {"member": "e⁻ + GeFI2 → GeFI + I⁻ (X = F)", "ωB97M-V": -2.21, "PBE0-D3(BJ)": -1.96, "r²SCAN-D4": -1.95, "B2GP-PLYP-D3(BJ)": -2.02, "CCSD(T)": -2.17}, {"member": "e⁻ + GeClI2 → GeClI + I⁻ (X = Cl)", "ωB97M-V": -2.1, "PBE0-D3(BJ)": -1.87, "r²SCAN-D4": -1.87, "B2GP-PLYP-D3(BJ)": -1.92, "CCSD(T)": -2.07}, {"member": "e⁻ + GeBrI2 → GeBrI + I⁻ (X = Br)", "ωB97M-V": -2.06, "PBE0-D3(BJ)": -1.83, "r²SCAN-D4": -1.84, "B2GP-PLYP-D3(BJ)": -1.88, "CCSD(T)": -2.03}, {"member": "e⁻ + GeI3 → GeI2 + I⁻ (X = I)", "ωB97M-V": -1.97, "PBE0-D3(BJ)": -1.76, "r²SCAN-D4": -1.77, "B2GP-PLYP-D3(BJ)": -1.8, "CCSD(T)": -1.95}], "agreement": {"margin": 0.05, "all methods": {"on_each_member's_sign": {"agree": 6, "disagree": 0}, "on_each_pair's_order": {"agree": 13, "disagree": 0, "too_close_to_tell": 2}}, "PBE0-D3(BJ) against ωB97M-V": {"on_each_member's_sign": {"agree": 6, "disagree": 0}, "on_each_pair's_order": {"agree": 13, "disagree": 0, "too_close_to_tell": 2}, "mean_difference": 0.235, "mean_absolute_difference_as_percent_of_the_mean_size": 12.2, "mean_absolute_difference_in_changes_between_members_as_percent_of_their_mean_size": 5.8}, "r²SCAN-D4 against ωB97M-V": {"on_each_member's_sign": {"agree": 6, "disagree": 0}, "on_each_pair's_order": {"agree": 13, "disagree": 0, "too_close_to_tell": 2}, "mean_difference": 0.238, "mean_absolute_difference_as_percent_of_the_mean_size": 12.4, "mean_absolute_difference_in_changes_between_members_as_percent_of_their_mean_size": 9.6}, "B2GP-PLYP-D3(BJ) against ωB97M-V": {"on_each_member's_sign": {"agree": 6, "disagree": 0}, "on_each_pair's_order": {"agree": 13, "disagree": 0, "too_close_to_tell": 2}, "mean_difference": 0.185, "mean_absolute_difference_as_percent_of_the_mean_size": 9.6, "mean_absolute_difference_in_changes_between_members_as_percent_of_their_mean_size": 4.1}, "CCSD(T) against ωB97M-V": {"on_each_member's_sign": {"agree": 6, "disagree": 0}, "on_each_pair's_order": {"agree": 13, "disagree": 0, "too_close_to_tell": 2}, "mean_difference": 0.0317, "mean_absolute_difference_as_percent_of_the_mean_size": 1.6, "mean_absolute_difference_in_changes_between_members_as_percent_of_their_mean_size": 2.8}}}, {"quantity": "the threshold at 0 K of dissociative ionisation, in eV", "methods_and_checks": ["A threshold is the least energy that an electron has to bring for the parts at rest, with no barrier or resonance calculated, and a negative one means that the step gives out energy. Single points in PySCF, in a triple-zeta basis with diffuse functions (quadruple zeta for CCSD(T)), on ωB97X-D3(BJ) structures, with a shared spin–orbit shift and, unless the value is vertical, zero-point energy. A member may never have been made. Each ion has the lowest form that any start reached. Other isomers weren't searched for, and may lie lower. The check that follows covers only the members that are marked as within it. On 16 measured thresholds of dissociative ionisation (of halomethanes, three hydrides and three carbonyls), ωB97M-V is off by a mean of 0.25 eV (2.1%), which passes the limit of 3% that was set beforehand, as do its trends."], "members": [{"member": "e⁻ + GeHI2 → GeHI⁺ + I + 2 e⁻ (X = H)", "ωB97M-V": 10.24, "PBE0-D3(BJ)": 10.42, "r²SCAN-D4": 10.43, "B2GP-PLYP-D3(BJ)": 10.32, "CCSD(T)": 10.28}, {"member": "e⁻ + GeMeI2 → GeMeI⁺ + I + 2 e⁻ (X = Me)", "ωB97M-V": 9.8, "PBE0-D3(BJ)": 9.96, "r²SCAN-D4": 9.96, "B2GP-PLYP-D3(BJ)": 9.9, "CCSD(T)": 9.87}, {"member": "e⁻ + GeFI2 → GeFI⁺ + I + 2 e⁻ (X = F)", "ωB97M-V": 9.99, "PBE0-D3(BJ)": 10.39, "r²SCAN-D4": 10.49, "B2GP-PLYP-D3(BJ)": 10.23, "CCSD(T)": 10.14}, {"member": "e⁻ + GeClI2 → GeClI⁺ + I + 2 e⁻ (X = Cl)", "ωB97M-V": 10.25, "PBE0-D3(BJ)": 10.43, "r²SCAN-D4": 10.43, "B2GP-PLYP-D3(BJ)": 10.36, "CCSD(T)": 10.3}, {"member": "e⁻ + GeBrI2 → GeBrI⁺ + I + 2 e⁻ (X = Br)", "ωB97M-V": 10.13, "PBE0-D3(BJ)": 10.29, "r²SCAN-D4": 10.28, "B2GP-PLYP-D3(BJ)": 10.22, "CCSD(T)": 10.16}, {"member": "e⁻ + GeI3 → GeI2⁺ (rearranged) + I + 2 e⁻ (X = I)", "note": "GeI2⁺ has 1 new I–I contact at a bonding distance (3.13 Å). So this value isn't comparable with an intact ion's.", "ωB97M-V": 9.86, "PBE0-D3(BJ)": 10.03, "r²SCAN-D4": 10.07, "B2GP-PLYP-D3(BJ)": 9.96, "CCSD(T)": 9.92}], "agreement": {"margin": 0.05, "all methods": {"on_each_member's_sign": {"agree": 6, "disagree": 0}, "on_each_pair's_order": {"agree": 10, "disagree": 3, "too_close_to_tell": 2}}, "PBE0-D3(BJ) against ωB97M-V": {"on_each_member's_sign": {"agree": 6, "disagree": 0}, "on_each_pair's_order": {"agree": 11, "disagree": 1, "too_close_to_tell": 3}, "mean_difference": 0.208, "mean_absolute_difference_as_percent_of_the_mean_size": 2.1, "mean_absolute_difference_in_changes_between_members_as_percent_of_their_mean_size": 36.0}, "r²SCAN-D4 against ωB97M-V": {"on_each_member's_sign": {"agree": 6, "disagree": 0}, "on_each_pair's_order": {"agree": 11, "disagree": 3, "too_close_to_tell": 1}, "mean_difference": 0.232, "mean_absolute_difference_as_percent_of_the_mean_size": 2.3, "mean_absolute_difference_in_changes_between_members_as_percent_of_their_mean_size": 54.1}, "B2GP-PLYP-D3(BJ) against ωB97M-V": {"on_each_member's_sign": {"agree": 6, "disagree": 0}, "on_each_pair's_order": {"agree": 13, "disagree": 0, "too_close_to_tell": 2}, "mean_difference": 0.12, "mean_absolute_difference_as_percent_of_the_mean_size": 1.2, "mean_absolute_difference_in_changes_between_members_as_percent_of_their_mean_size": 24.4}, "CCSD(T) against ωB97M-V": {"on_each_member's_sign": {"agree": 6, "disagree": 0}, "on_each_pair's_order": {"agree": 12, "disagree": 0, "too_close_to_tell": 3}, "mean_difference": 0.0667, "mean_absolute_difference_as_percent_of_the_mean_size": 0.7, "mean_absolute_difference_in_changes_between_members_as_percent_of_their_mean_size": 19.8}}}, {"quantity": "the threshold at 0 K of dissociative attachment, with the electron on what remains, in eV", "methods_and_checks": ["A threshold is the least energy that an electron has to bring for the parts at rest, with no barrier or resonance calculated, and a negative one means that the step gives out energy. Single points in PySCF, in a triple-zeta basis with diffuse functions (quadruple zeta for CCSD(T)), on ωB97X-D3(BJ) structures, with a shared spin–orbit shift and, unless the value is vertical, zero-point energy. A member may never have been made. Each ion has the lowest form that any start reached. Other isomers weren't searched for, and may lie lower. Thresholds of attachment aren't checked against measurements."], "members": [{"member": "e⁻ + GeHI2 → GeHI⁻ + I (X = H)", "ωB97M-V": -0.22, "PBE0-D3(BJ)": 0.01, "r²SCAN-D4": -0.01, "B2GP-PLYP-D3(BJ)": -0.01, "CCSD(T)": -0.2}, {"member": "e⁻ + GeMeI2 → GeMeI⁻ + I (X = Me)", "ωB97M-V": 0.08, "PBE0-D3(BJ)": 0.32, "r²SCAN-D4": 0.3, "B2GP-PLYP-D3(BJ)": 0.29, "CCSD(T)": 0.1}, {"member": "e⁻ + GeFI2 → GeFI⁻ + I (X = F)", "ωB97M-V": -0.69, "PBE0-D3(BJ)": -0.45, "r²SCAN-D4": -0.43, "B2GP-PLYP-D3(BJ)": -0.48, "CCSD(T)": -0.63}, {"member": "e⁻ + GeClI2 → GeClI⁻ + I (X = Cl)", "ωB97M-V": -0.87, "PBE0-D3(BJ)": -0.62, "r²SCAN-D4": -0.62, "B2GP-PLYP-D3(BJ)": -0.65, "CCSD(T)": -0.82}, {"member": "e⁻ + GeBrI2 → GeBrI⁻ + I (X = Br)", "ωB97M-V": -0.9, "PBE0-D3(BJ)": -0.65, "r²SCAN-D4": -0.66, "B2GP-PLYP-D3(BJ)": -0.69, "CCSD(T)": -0.87}, {"member": "e⁻ + GeI3 → GeI2⁻ + I (X = I)", "ωB97M-V": -0.95, "PBE0-D3(BJ)": -0.69, "r²SCAN-D4": -0.7, "B2GP-PLYP-D3(BJ)": -0.71, "CCSD(T)": -0.91}], "agreement": {"margin": 0.05, "all methods": {"on_each_member's_sign": {"agree": 5, "disagree": 0, "too_close_to_tell": 1}, "on_each_pair's_order": {"agree": 13, "disagree": 0, "too_close_to_tell": 2}}, "PBE0-D3(BJ) against ωB97M-V": {"on_each_member's_sign": {"agree": 5, "disagree": 0, "too_close_to_tell": 1}, "on_each_pair's_order": {"agree": 13, "disagree": 0, "too_close_to_tell": 2}, "mean_difference": 0.245, "mean_absolute_difference_as_percent_of_the_mean_size": 39.6, "mean_absolute_difference_in_changes_between_members_as_percent_of_their_mean_size": 2.6}, "r²SCAN-D4 against ωB97M-V": {"on_each_member's_sign": {"agree": 5, "disagree": 0, "too_close_to_tell": 1}, "on_each_pair's_order": {"agree": 13, "disagree": 0, "too_close_to_tell": 2}, "mean_difference": 0.238, "mean_absolute_difference_as_percent_of_the_mean_size": 38.5, "mean_absolute_difference_in_changes_between_members_as_percent_of_their_mean_size": 4.7}, "B2GP-PLYP-D3(BJ) against ωB97M-V": {"on_each_member's_sign": {"agree": 5, "disagree": 0, "too_close_to_tell": 1}, "on_each_pair's_order": {"agree": 13, "disagree": 0, "too_close_to_tell": 2}, "mean_difference": 0.217, "mean_absolute_difference_as_percent_of_the_mean_size": 35.0, "mean_absolute_difference_in_changes_between_members_as_percent_of_their_mean_size": 2.4}, "CCSD(T) against ωB97M-V": {"on_each_member's_sign": {"agree": 6, "disagree": 0}, "on_each_pair's_order": {"agree": 13, "disagree": 0, "too_close_to_tell": 2}, "mean_difference": 0.0367, "mean_absolute_difference_as_percent_of_the_mean_size": 5.9, "mean_absolute_difference_in_changes_between_members_as_percent_of_their_mean_size": 4.1}}}]}